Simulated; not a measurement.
{"formula": "Na3Co(CO3)(PO4)", "space_group": "P2_1", "property": "refractive index and optical absorption", "method": {"name": "r²SCAN+U by independent particles, moved to HSE06's gap, without excitons, local fields, phonons or spin–orbit coupling", "program": "dft", "known_error": "We have no test on magnets, and in our tests on 54 other crystals with direct gaps over 1.2 eV, it missed the refractive index measured below the gap by 3% on average."}, "notes": ["In a magnet one shift for all transitions is crude, and those within an ion's own shell, which colour many such crystals, are missing.", "The onsets share the error of HSE06's gap. In our tests on 44 magnetic insulators of 3d metals, HSE06 missed the measured gap, mostly an edge of absorption, by 0.7 eV on average, and was usually too wide.", "The remaining notes are on the crystal's structure and ground state.", "In our tests on oxides, the gap in r²SCAN with a U missed measured ones by 0.5 eV on average, and was about as often too wide as too narrow.", "r²SCAN+U can choose the wrong magnetic order, or give one to a crystal that really has none.", "With a U, an order of the d orbitals can distort a crystal far more than it really does."], "caution": "Some of these results are doubtful; see the notes after them.", "structure": {"cell": {"a": 5.103, "b": 6.612, "c": 8.879, "beta": 90.35}, "sites": [["Na", "2a", 0.2327, 0, 0.0814], ["Na", "2a", 0.2494, 0.2514, 0.7364], ["Na", "2a", 0.2487, 0.7469, 0.7364], ["Co", "2a", 0.2176, 0.5035, 0.3561], ["C", "2a", 0.2723, 0.4997, 0.0624], ["P", "2a", 0.2969, 0.9994, 0.4135], ["O", "2a", 0.0483, 0.5031, 0.1293], ["O", "2a", 0.1613, 0.9973, 0.5671], ["O", "2a", 0.2198, 0.1859, 0.3187], ["O", "2a", 0.2226, 0.8132, 0.3166], ["O", "2a", 0.2834, 0.4991, 0.9181], ["O", "2a", 0.4024, 0.4984, 0.5598], ["O", "2a", 0.4828, 0.4965, 0.1431]], "relaxed_in": "r²SCAN+U (U = 2.3 eV on Co)", "starting_structure": "a calculated one from the Materials Project"}, "values": {"refractive_index_at_long_wavelengths": 1.59, "electronic_permittivity": 2.53, "refractive_index_at_589_nm": 1.6, "refractive_index_at_589_nm_by_polarisation": {"along b": 1.56, "at 5° from a": 1.61, "nearly perpendicular to the ab plane": 1.64}, "birefringence_at_long_wavelengths": 0.073, "birefringence_at_589_nm": 0.077, "abbe_number": 60, "onset_of_direct_absorption_at_1_per_μm_eV": 4.89, "onset_above_band_gap_eV": 0.01, "onset_of_direct_absorption_at_10_per_μm_eV": 6.49, "direct_absorption_at_589_nm_per_μm": 0, "efficiency_of_an_ideal_solar_cell_0.5_μm_thick_by_direct_absorption_percent": 0.0}, "ground_state": {"method": "r²SCAN+U", "program": "dft", "energy_above_hull_meV_per_atom": 0, "magnetic_order": "antiferromagnetic"}, "notes_on_the_results": {"notes": ["Every transition is moved up by 1.18 eV, which makes the least direct gap 4.88 eV, as in HSE06. That is also its band gap, to within 0.02 eV.", "The transition across r²SCAN+U's least direct gap is weak: its Kane energy 2|p|²/m is 0.01 eV, as a mean over polarisations. That is summed over the 2 transitions within about 0.03 eV of the lowest. No transition at that point up to 3.0 eV higher has a mean Kane energy of 1 eV.", "Some polarisation reaches 1 per μm at 4.88 eV, but from 4.94 to 5.44 eV none does, and only at 5.74 eV do they all. The first polarisation lies at 41° from a and the last at 30° from c, 52° apart. In between, the strongest absorption falls back to 0.00 per μm, at 5.34 eV.", "Up to 12 eV, the mean ε₂, smoothed, has peaks of 0.69 at 6.9 eV and 3.1 at 9.2 eV.", "A weaker band lies below the main absorption, and the onset at 1 per μm may be either's.", "The remaining notes are on the crystal's structure and ground state.", "The crystal's structure is within 0.1 Å of space group P2_1/m.", "The crystal's relaxation began in space group P2_1/m with 26 atoms in the primitive cell, and didn't keep that symmetry."]}, "run_times": {"this_property": ["HSE06 single point with band energies (52 atoms, 12 k-points, bands at 4 k-points, spin-polarised): 3.0 min on 32 vCPUs (AMD EPYC).", "r²SCAN+U single point with independent-particle optics, 2 runs (52 atoms, 72 k-points, spin-polarised): 9.8 min (1 k-point for the optics, 103 empty bands) and 2.3 h (157 empty bands) on 16 vCPUs (AMD EPYC).", "Together these used 40 vCPU-hours."]}}